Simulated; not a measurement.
{"formula": "CuFe(PO4)2", "space_group": "P1", "property": "orbital make-up of the electronic states", "method": {"name": "r²SCAN+U (U = 3 eV on Cu and 2.5 eV on Fe), with Löwdin's projections of the states", "program": "our DFT code", "known_error": "In our tests on eleven compounds of Cr to Ni, VASP's U, which acts on other orbitals than our DFT code's, gave the d states 1 to 9 points more of the valence edge, in one made the lowest empty state another band's, and moved the d states' centre up by up to 0.4 eV and the anion's p down by up to 0.6 in the five where those were compared, while another choice of orbitals often changes a share by 10 to 60% of itself."}, "notes": ["Our DFT code projects the states on free atoms' orbitals, made orthogonal by Löwdin's method, and our own script averages over energy, so counts and shares are approximate.", "A shell's centre is the mean energy of the middle 80% of its filled states, over all its element's atoms, and its marks are the means around their 10% and 90% points. Its count includes its share of the bonds, so a formally empty shell has one too.", "What a shell has below the lowest energy that is counted, as in the 2s bands of N, O and F, is left out, so its count can be short.", "Energies are from the Fermi level, and states are counted down to −12 eV. A shell may have gaps between its marks, so its centre is a mean and needn't be a level. Weight in a distant band can pull a mark far out, and the centre too.", "The U lowers the filled states of the shell that it acts on and raises the empty ones, so these figures depend on its size.", "Densities of states are of both spins, and are converged to about 5%, except beside narrow peaks and in dips. Those at the Fermi level are averaged over about 0.1 eV, so beside a steep edge they take in its tail.", "The rest of the states lies in shells that aren't named, such as most elements' outer s, or in no orbital, as between the atoms. Most metals' empty p shells aren't projected on, so their neighbours' counts and shares take in part of that weight.", "The remaining notes are on the crystal's structure and ground state.", "r²SCAN+U can choose the wrong magnetic order, or give one to a crystal that really has none.", "With a U, an order of the d orbitals can distort a crystal far more than it really does."], "caution": "The crystal's structure or ground state is in some doubt; see the notes after the results.", "values": {"filled_shells": {"Cu 3d": {"electrons_per_atom": 9.1, "centre_eV": -3.96, "lower_mark_eV": -6.4, "upper_mark_eV": -1.8}, "Fe 3d": {"electrons_per_atom": 5.6, "centre_eV": -5.81, "lower_mark_eV": -7.9, "upper_mark_eV": -1.9}, "P 3p": {"electrons_per_atom": 1.0, "centre_eV": -5.15, "lower_mark_eV": -7.2, "upper_mark_eV": -2.4}, "O 2p": {"electrons_per_atom": 5.0, "centre_eV": -3.04, "lower_mark_eV": -7.1, "upper_mark_eV": -0.5}}, "states_at_the_fermi_level_per_eV_per_atom": 0.14, "mean_states_per_eV_per_atom_in_ranges_from_the_fermi_level": {"−1.5 to 0 eV": 0.72, "−0.3 to 0 eV": 0.48, "0 to 0.3 eV": 0.092, "0 to 1.5 eV": 0.074}, "shares_at_the_fermi_level_percent": {"O 2p": 88, "Fe 3d": 6, "Cu 3d": 4, "the rest": 2}, "states_at_the_fermi_level_per_eV_per_atom_of_its_element": {"Cu 3d": 0.068, "Fe 3d": 0.1, "P 3p": 0.003, "O 2p": 0.19}}, "structure": {"cell": {"a": 8.215, "b": 8.319, "c": 8.465, "alpha": 117.88, "beta": 91.78, "gamma": 118.67}, "sites": [["Cu", "1a", 0, 0, 0], ["Cu", "1a", 0.1416, 0.7201, 0.8714], ["Cu", "1a", 0.6399, 0.7144, 0.3576], ["Fe", "1a", 0.2837, 0.4259, 0.7144], ["Fe", "1a", 0.5014, 0.0076, 0.4988], ["Fe", "1a", 0.7827, 0.4262, 0.2215], ["P", "1a", 0.0819, 0.9249, 0.3249], ["P", "1a", 0.1987, 0.5014, 0.3867], ["P", "1a", 0.3861, 0.2019, 0.9041], ["P", "1a", 0.597, 0.9285, 0.1045], ["P", "1a", 0.6927, 0.5057, 0.6153], ["P", "1a", 0.8967, 0.2292, 0.8187], ["O", "1a", 0.0257, 0.5265, 0.3747], ["O", "1a", 0.0377, 0.8711, 0.1226], ["O", "1a", 0.0397, 0.4051, 0.7846], ["O", "1a", 0.1205, 0.1415, 0.4806], ["O", "1a", 0.1574, 0.2856, 0.2295], ["O", "1a", 0.2421, 0.5518, 0.5882], ["O", "1a", 0.2445, 0.0279, 0.9413], ["O", "1a", 0.2528, 0.9039, 0.3518], ["O", "1a", 0.2937, 0.3197, 0.8828], ["O", "1a", 0.3862, 0.7438, 0.9569], ["O", "1a", 0.3879, 0.681, 0.3865], ["O", "1a", 0.4367, 0.0946, 0.733], ["O", "1a", 0.5365, 0.5068, 0.7063], ["O", "1a", 0.5649, 0.3979, 0.0838], ["O", "1a", 0.6148, 0.1449, 0.1774], ["O", "1a", 0.6199, 0.902, 0.2713], ["O", "1a", 0.6689, 0.5338, 0.45], ["O", "1a", 0.678, 0.2931, 0.5475], ["O", "1a", 0.7189, 0.0335, 0.6417], ["O", "1a", 0.7423, 0.9166, 0.0015], ["O", "1a", 0.8541, 0.3388, 0.9949], ["O", "1a", 0.8923, 0.7468, 0.3284], ["O", "1a", 0.9011, 0.6931, 0.7659], ["O", "1a", 0.9861, 0.1017, 0.8292]], "relaxed_in": "r²SCAN+U (U = 3 eV on Cu and 2.5 eV on Fe)", "starting_structure": "a calculated one from the Alexandria database"}, "ground_state": {"method": "r²SCAN+U", "program": "our DFT code", "energy_above_hull_meV_per_atom": 113, "magnetic_order": "ferrimagnetic", "kind_of_order_is_decided_in_this_method": false}, "notes_on_the_results": {"notes": ["Within 1.5 eV of the Fermi level the density of states, per eV and atom and averaged over about 0.1 eV, is highest (1.01) at −0.65 eV. Unaveraged, it is under 0.002, as in a gap or a very light band, from about +0.29 to +0.84 eV.", "The remaining notes are on the crystal's structure and ground state.", "The crystal's relaxation moved far from the starting structure.", "The crystal's relaxation began in space group R3 with 36 atoms in the primitive cell, and didn't keep that symmetry.", "Another structure of this formula, one from Alexandria in space group P2_1/m, lies 22 meV per atom below the crystal.", "The magnetic order is undecided, since the lowest states are too close to rank with confidence.", "The electrons with a U may settle in several states, and this is the lowest that a search found in this cell.", "The ground state's Fermi level lies about 0.3 eV below a gap of about 0.5 eV, with 1 hole between them for every 36 atoms.", "The crystal comes out as a metal with its U, which suits insulators: a U favours moments, and an order of charges or orbitals that would open a gap can be missed."]}, "run_times": {"this_property": ["Our DFT code, r²SCAN+U single point with density of states (36 atoms, 150 k-points, 1,100-point k-mesh for the density of states, spin-polarised): 24 min on 16 vCPUs (Intel Xeon)."]}}